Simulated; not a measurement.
{"formula": "MnCoIrGa", "space_group": "F-43m", "property": "Bader charges", "method": {"name": "r²SCAN, with Bader's analysis of the density", "program": "our DFT code", "known_error": "In our tests on over 100 crystals, our DFT code's and VASP's mean charges of an element differed by 0.01 e in the median, and by about 0.3 e at most, in perchlorates, where our DFT code's match a calculation with all the electrons."}, "notes": ["A Bader charge is not an oxidation state: in a salt it's usually smaller, and in an alloy it also counts how the atoms share the space.", "Our own script averages the atoms' charges, and gives any maximum of the density on a bond between two like atoms of a non-metal or metalloid to those atoms.", "Electrons between the atoms, as in an electride, count as an atom's unless the density has a maximum there.", "The values leave out spin–orbit coupling.", "The remaining notes are on the crystal's structure and ground state.", "r²SCAN can give a metal moments that are too large, or that the real one lacks, and can choose the wrong order."], "caution": "The crystal's structure or ground state is in some doubt; see the notes after the results.", "structure": {"cell": {"a": 5.945}, "sites": [["Mn", "4a", 0, 0, 0], ["Co", "4c", 0.25, 0.25, 0.25], ["Ir", "4d", 0.75, 0.75, 0.75], ["Ga", "4b", 0.5, 0.5, 0.5]], "relaxed_in": "r²SCAN", "starting_structure": "a calculated one from the Open Quantum Materials Database"}, "values": {"mean_charges_e": {"Mn": 0.81, "Co": 0.04, "Ir": -1.37, "Ga": 0.52}, "mean_basin_volumes_Å3": {"Mn": 9.9, "Co": 11.8, "Ir": 19.7, "Ga": 11.1}}, "ground_state": {"method": "r²SCAN", "program": "our DFT code", "energy_above_hull_meV_per_atom": 0, "magnetic_order": "antiferromagnetic"}, "notes_on_the_results": {"notes": ["The remaining notes are on the crystal's structure and ground state.", "In its magnetic order, a distortion strains the crystal by up to 0.5% and shifts atoms by up to 0.03 Å, which is averaged out in the structure that is given."]}, "run_times": {"this_property": ["Our DFT code, r²SCAN single point with Bader charges (8 atoms, 864 k-points, spin-polarised): 2.2 min on 4 vCPUs (AMD EPYC)."]}}